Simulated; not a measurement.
{"material": "amorphous Y₀.₆La₀.₄O₁.₅ on InAs", "family": "amorphous insulators on silicon, germanium and other cubic channels", "design": {"channel": "InAs", "host": "Y", "guest": "La", "share": 0.4, "nitrogen": 0}, "what": "one cell of amorphous Y₀.₆La₀.₄O₁.₅", "formula": "La15Y23O57", "method": "Quenched from the melt with the learned potential PET-MAD, which also gave the vibrations, and relaxed with its cell in r²SCAN (our DFT code). The gap with vibrations is from one snapshot, so its difference from the gap at rest is noisy. A gap is at Γ. It passes over one filled level for every 20 anions, and up to as many empty ones that are spread over fewer than ten atoms. The optical permittivity is from r²SCAN in VASP.", "check_against_measurements": {"summary": "This method failed its check, against internal photoemission from one group on 12 channels and photoemission from seven groups on silicon. Between channels, a change in the insulator's conduction edge over the channel's valence edge was 0.68 eV off (root mean square), where 0.5 was allowed and predicting no change gives 0.70. A change of insulator was 0.69 eV off for electrons, against 0.64, and 0.87 for holes, against 0.92. Without silica, both were about twice as far off as predicting no change. Against internal photoemission, the conduction edges of insulators other than silica lay 0.5 eV too low on silicon, on average, and 0.5 eV too high on germanium. Barriers for holes were 0.7 eV too high on average, and Al₂O₃'s and HfO₂'s on silicon 0.9 to 2.3 eV too high. Nine of the alloy channels weren't compared, SiGe among them. The channel's gap, which the barrier for electrons subtracts, is unchecked, as are the density, the permittivity and the bonds.", "properties": {}}, "caveats": ["By our own rule, a cell is partly crystallised if its cations' strongest Bragg peak is over half a perfect crystal's. Glassy ones have 0.15 to 0.4 of it, and some lie between.", "The hybrid's gaps of these glasses can miss those of real films by about 2 eV either way. Silica's is 9.9 eV against a measured 8.9 (Afanas'ev and Stesmans, 2000)."], "quench_ps": 13.8, "partly_crystallised": false, "density_g_cm3": 5.531, "optical_permittivity_zz": 4.072, "gap_ev": {"r2scan": 3.956, "hse06": 4.953, "dielectric_dependent_pbe0": 5.648, "dielectric_dependent_pbe0_with_vibrations": 5.559}, "cations": {"La": {"anions_around": 6.533, "median_bond_angstrom": 2.45}, "Y": {"anions_around": 5.87, "median_bond_angstrom": 2.268}}, "largest_force_left_ev_angstrom": 0.051, "structure_from_learned_potential": {"lattice_angstrom": [[11.514, 0.0, 0.0], [0.0, 11.514, 0.0], [0.0, 0.0, 11.514]], "sites_fractional": [["Y", 0.4461, 0.2201, 0.6381], ["La", 0.912, 0.9094, 0.386], ["O", 0.5081, 0.9403, 0.1788], ["La", 0.4544, 0.3848, 0.1481], ["O", 0.8418, 0.0458, 0.529], ["O", 0.07, 0.5506, 0.0003], ["O", 0.5364, 0.5649, 0.528], ["La", 0.6199, 0.1559, 0.3336], ["O", 0.0934, 0.3499, 0.445], ["Y", 0.4059, 0.6117, 0.3795], ["O", 0.0838, 0.8326, 0.1197], ["O", 0.305, 0.6718, 0.208], ["La", 0.9441, 0.1348, 0.8723], ["O", 0.0615, 0.5789, 0.6175], ["O", 0.6437, 0.9703, 0.9556], ["O", 0.7173, 0.5612, 0.7346], ["O", 0.3411, 0.6669, 0.7262], ["O", 0.312, 0.7674, 0.4396], ["O", 0.0825, 0.9297, 0.5487], ["Y", 0.9413, 0.6372, 0.7677], ["La", 0.7135, 0.5953, 0.2265], ["O", 0.5407, 0.0785, 0.7265], ["Y", 0.232, 0.6037, 0.8965], ["O", 0.8242, 0.6989, 0.9192], ["Y", 0.6909, 0.6845, 0.578], ["O", 0.2612, 0.4454, 0.7924], ["Y", 0.689, 0.4022, 0.4476], ["O", 0.6804, 0.1705, 0.118], ["O", 0.7936, 0.0161, 0.7688], ["Y", 0.3712, 0.078, 0.1527], ["La", 0.4312, 0.8403, 0.7791], ["Y", 0.352, 0.9639, 0.4549], ["Y", 0.1863, 0.0716, 0.6622], ["Y", 0.94, 0.2106, 0.4689], ["O", 0.5461, 0.6941, 0.2886], ["O", 0.433, 0.2191, 0.0168], ["O", 0.024, 0.1824, 0.6509], ["Y", 0.1518, 0.8932, 0.9516], ["O", 0.3458, 0.379, 0.5595], ["O", 0.5353, 0.3558, 0.7608], ["O", 0.6338, 0.4065, 0.2646], ["La", 0.1107, 0.376, 0.6723], ["La", 0.9747, 0.5378, 0.4336], ["Y", 0.4248, 0.4965, 0.6796], ["O", 0.9365, 0.4458, 0.7781], ["O", 0.3126, 0.7851, 0.9497], ["O", 0.2948, 0.4527, 0.0318], ["La", 0.46, 0.7468, 0.0914], ["O", 0.8006, 0.2714, 0.3437], ["O", 0.2942, 0.1934, 0.7564], ["O", 0.9257, 0.0257, 0.0385], ["O", 0.0725, 0.9878, 0.8024], ["O", 0.9631, 0.5562, 0.2323], ["Y", 0.6711, 0.5764, 0.9249], ["Y", 0.1901, 0.7992, 0.2772], ["Y", 0.9384, 0.9483, 0.6652], ["O", 0.6104, 0.8334, 0.6809], ["O", 0.7477, 0.0038, 0.2931], ["O", 0.0018, 0.0808, 0.3404], ["O", 0.7893, 0.2755, 0.8977], ["O", 0.8551, 0.7785, 0.679], ["La", 0.1548, 0.4557, 0.1783], ["Y", 0.9541, 0.407, 0.9602], ["Y", 0.2728, 0.2845, 0.9179], ["Y", 0.6645, 0.0025, 0.599], ["Y", 0.2788, 0.2891, 0.3945], ["O", 0.3062, 0.9171, 0.643], ["O", 0.2154, 0.2626, 0.2027], ["O", 0.5377, 0.9927, 0.4486], ["O", 0.6154, 0.2431, 0.5303], ["O", 0.0952, 0.7303, 0.8324], ["O", 0.5555, 0.561, 0.0781], ["O", 0.2649, 0.9766, 0.2844], ["O", 0.0567, 0.7335, 0.3997], ["Y", 0.7536, 0.9871, 0.1067], ["La", 0.7524, 0.3628, 0.7175], ["La", 0.1741, 0.7525, 0.5939], ["Y", 0.7899, 0.3154, 0.1602], ["O", 0.4349, 0.209, 0.2822], ["O", 0.0848, 0.281, 0.8939], ["O", 0.794, 0.4881, 0.0542], ["O", 0.7715, 0.5769, 0.4283], ["O", 0.7689, 0.7925, 0.181], ["O", 0.5713, 0.7347, 0.905], ["La", 0.6001, 0.1593, 0.9089], ["La", 0.9447, 0.6954, 0.0871], ["O", 0.2249, 0.0543, 0.0263], ["La", 0.0748, 0.1228, 0.1651], ["O", 0.7332, 0.8332, 0.4685], ["Y", 0.7228, 0.8444, 0.838], ["Y", 0.6191, 0.866, 0.3231], ["O", 0.8543, 0.3763, 0.5468], ["O", 0.3346, 0.4519, 0.3043], ["O", 0.9736, 0.3005, 0.1199], ["O", 0.3051, 0.1365, 0.5158]]}, "structure_after_r2scan": {"lattice_angstrom": [[11.454, 0.043, -0.045], [0.043, 11.155, 0.105], [-0.045, 0.105, 11.845]], "sites_fractional": [["Y", 0.4418, 0.2221, 0.6302], ["La", 0.9113, 0.9117, 0.4], ["O", 0.5188, 0.924, 0.1806], ["La", 0.4581, 0.3757, 0.1487], ["O", 0.8386, 0.0547, 0.5302], ["O", 0.0667, 0.5709, 0.976], ["O", 0.5572, 0.5681, 0.5278], ["La", 0.6198, 0.1577, 0.3415], ["O", 0.0958, 0.3587, 0.4594], ["Y", 0.4162, 0.5956, 0.3977], ["O", 0.0833, 0.8586, 0.1179], ["O", 0.2869, 0.6734, 0.1874], ["La", 0.9294, 0.1211, 0.9081], ["O", 0.0576, 0.584, 0.6203], ["O", 0.5977, 0.9682, 0.9471], ["O", 0.6716, 0.541, 0.7373], ["O", 0.3632, 0.6697, 0.729], ["O", 0.3173, 0.7657, 0.4306], ["O", 0.0781, 0.9285, 0.5648], ["Y", 0.966, 0.6489, 0.7812], ["La", 0.7156, 0.5793, 0.2254], ["O", 0.5276, 0.0692, 0.718], ["Y", 0.2503, 0.608, 0.8828], ["O", 0.8304, 0.6844, 0.9163], ["Y", 0.7051, 0.6857, 0.5967], ["O", 0.2659, 0.4466, 0.7818], ["Y", 0.6895, 0.4106, 0.4545], ["O", 0.6573, 0.1677, 0.1206], ["O", 0.7825, 0.0376, 0.7704], ["Y", 0.3892, 0.0679, 0.1429], ["La", 0.4471, 0.8574, 0.7846], ["Y", 0.3495, 0.97, 0.4502], ["Y", 0.1872, 0.0713, 0.6641], ["Y", 0.9438, 0.2181, 0.4691], ["O", 0.5407, 0.6773, 0.2873], ["O", 0.4289, 0.2185, 0.013], ["O", 0.0213, 0.1798, 0.6457], ["Y", 0.1652, 0.8979, 0.9511], ["O", 0.3711, 0.4021, 0.5417], ["O", 0.5317, 0.3338, 0.7602], ["O", 0.6168, 0.397, 0.2819], ["La", 0.1008, 0.3773, 0.6789], ["La", 0.9809, 0.5465, 0.4306], ["Y", 0.4532, 0.5032, 0.6826], ["O", 0.9233, 0.4555, 0.7862], ["O", 0.3262, 0.7923, 0.9491], ["O", 0.3039, 0.461, 0.0171], ["La", 0.4658, 0.7316, 0.0894], ["O", 0.8089, 0.2842, 0.3407], ["O", 0.294, 0.196, 0.7519], ["O", 0.8534, 0.9387, 0.9946], ["O", 0.0713, 0.0013, 0.8153], ["O", 0.9869, 0.5755, 0.2256], ["Y", 0.6788, 0.5639, 0.9249], ["Y", 0.1894, 0.8023, 0.2754], ["Y", 0.9374, 0.9719, 0.6749], ["O", 0.6206, 0.831, 0.6916], ["O", 0.7413, 0.9958, 0.291], ["O", 0.0081, 0.0819, 0.3479], ["O", 0.7817, 0.2775, 0.9004], ["O", 0.8598, 0.7877, 0.6981], ["La", 0.1737, 0.4964, 0.1645], ["Y", 0.9561, 0.4087, 0.9597], ["Y", 0.2726, 0.2868, 0.9098], ["Y", 0.6626, 0.0026, 0.6006], ["Y", 0.2724, 0.3018, 0.3938], ["O", 0.3131, 0.9204, 0.6358], ["O", 0.1907, 0.287, 0.2168], ["O", 0.5353, 0.9885, 0.4473], ["O", 0.6196, 0.2381, 0.533], ["O", 0.1252, 0.7471, 0.8106], ["O", 0.5651, 0.5434, 0.0759], ["O", 0.2672, 0.983, 0.2764], ["O", 0.0578, 0.746, 0.4005], ["Y", 0.7036, 0.9707, 0.1089], ["La", 0.7552, 0.3479, 0.7167], ["La", 0.1866, 0.7528, 0.5972], ["Y", 0.7893, 0.2963, 0.1568], ["O", 0.4292, 0.1965, 0.2765], ["O", 0.0822, 0.2848, 0.8885], ["O", 0.803, 0.4736, 0.0671], ["O", 0.7805, 0.5848, 0.4232], ["O", 0.7499, 0.7798, 0.1817], ["O", 0.5835, 0.7282, 0.9142], ["La", 0.5877, 0.1643, 0.8936], ["La", 0.9342, 0.723, 0.0844], ["O", 0.2302, 0.0621, 0.0285], ["La", 0.0965, 0.1169, 0.1813], ["O", 0.7317, 0.8365, 0.4826], ["Y", 0.7345, 0.8536, 0.8554], ["Y", 0.6185, 0.8486, 0.3362], ["O", 0.856, 0.3818, 0.5518], ["O", 0.339, 0.4579, 0.2975], ["O", 0.9466, 0.2322, 0.0832], ["O", 0.2975, 0.1449, 0.514]]}, "run_times": ["r²SCAN and HSE06 on the channel's crystal in our DFT code (8 atoms): 52 s on 16 vCPUs (AMD EPYC).", "melt, quench and vibrations of the glass with PET-MAD, 6 runs (95 atoms): 1,734 to 2,114 s each on 4 vCPUs (AMD EPYC).", "r²SCAN relaxation of the glass in our DFT code, 6 runs (95 atoms): 116 to 530 s each on 16 vCPUs (AMD EPYC, Intel Xeon).", "levels of the glass in our DFT code, once with HSE06 and twice with dielectric-dependent PBE0, 6 runs (95 atoms): 254 to 1,457 s each on 16 vCPUs (AMD EPYC, Intel Xeon).", "melt and quench of the insulator on the channel with PET-MAD, 10 runs (245 atoms): 675 to 1,575 s each on 16 vCPUs (AMD EPYC, Intel Xeon).", "r²SCAN relaxation of the stack in our DFT code, 10 runs (245 atoms): 369 to 1,183 s each on 16 vCPUs (AMD EPYC, Intel Xeon)."]}